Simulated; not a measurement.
{"formula": "Ir2SnSi2", "space_group": "I4/mmm", "property": "electric field gradients and quadrupole couplings", "method": {"name": "r²SCAN", "program": "dft", "known_error": "These runs use's own PAW data, which differ from the ground state's."}, "notes": ["The gradients are for atoms at rest. Vzz is the tensor's principal value of largest size. A coupling is the size of eQVzz/h, for the isotope's tabulated quadrupole moment Q (Stone, IAEA, INDC(NDS)-0833, 2021).", "Spin–orbit coupling is left out, which can move the gradients at and beside Ir and Sn. In our tests it moved some heavy elements' by next to nothing, and Bi's in Bi₂Se₃ by over half.", "The remaining notes are on the crystal's structure and ground state.", "r²SCAN puts grey tin, the reference for Sn, about 0.1 eV per atom too far below white tin, the metal (against the real difference in Mehl et al., arXiv:2010.07168). So a metal's formation energy can be about 0.1 eV too high for each Sn atom, as our fit to measured intermetallics also finds, with a wide scatter. That changes its energy above the hull only where elemental Sn is a competing phase."], "caution": "Some of these results are doubtful; see the notes after them.", "values": {"sites": {"Ir": {"Vzz_1e21_V_per_m2": -17.0, "asymmetry": 0.0, "Vzz_axis": "along c", "isotope": "191Ir", "quadrupole_coupling_size_MHz": 336, "highest_NQR_line_MHz": 168}, "Sn": {"Vzz_1e21_V_per_m2": 8.04, "asymmetry": 0.0}, "Si": {"Vzz_1e21_V_per_m2": -2.23, "asymmetry": 0.0}}}, "structure": {"cell": {"a": 3.717, "c": 11.832}, "sites": [["Ir", "4e", 0, 0, 0.3745], ["Sn", "2a", 0, 0, 0], ["Si", "4d", 0, 0.5, 0.25]], "relaxed_in": "r²SCAN", "starting_structure": "a calculated one from the Alexandria database"}, "ground_state": {"method": "r²SCAN", "program": "dft", "energy_above_hull_meV_per_atom": 124, "magnetic_order": "none"}, "notes_on_the_results": {"notes": ["By Löwdin's projections in the DFT code, Ir's d orbitals hold 8.14 electrons, and dxy + dx²−y² − (dxz + dyz)/2 − dz² is +0.08, with z along the axis of Vzz. These counts move charge from anions to cations, so they compare only between sites with like neighbours, and to about 0.03 electron. A positive imbalance makes Vzz more positive, but uneven p orbitals, which aren't counted, often outweigh it.", "The gradient at Ir is less sure than the known error says.", "At Sn and Si, a coarser mesh of k-points may change the gradient by up to a quarter, or by 0.04 × 10²¹ V/m² where it is small."]}, "run_times": {"this_property": ["r²SCAN single point with electric field gradients (5 atoms, 6,561 k-points): 1.8 min on 4 vCPUs (Intel Xeon).", "r²SCAN single point with electric field gradients on a coarser k-mesh as a check (5 atoms, 2,304 k-points): 13 s on 4 vCPUs (Intel Xeon).", "r²SCAN single point (5 atoms, 1,125 k-points): 16 s on 4 vCPUs (Intel Xeon).", "Together these used 9.0 vCPU-minutes."]}}